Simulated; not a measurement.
{"formula": "Na2NbPN4", "space_group": "I-4", "property": "orbital make-up of the electronic states", "method": {"name": "r²SCAN, with Löwdin's projections of the states", "program": "our DFT code", "known_error": "In our tests on 61 crystals, our DFT code and VASP agreed within 0.05 eV on a centre and 1 point on a share nine times in ten, but another choice of orbitals often changes a share by 10 to 60% of itself, and typically moves a centre by 0.1 eV, or by 0.3 for an early metal's d and 0.7 for a metal's p."}, "notes": ["Our DFT code projects the states on free atoms' orbitals, made orthogonal by Löwdin's method, and our own script averages over energy, so counts and shares are approximate.", "A shell's centre is the mean energy of the middle 80% of its filled states, over all its element's atoms, and its marks are the means around their 10% and 90% points. Its count includes its share of the bonds, so a formally empty shell has one too.", "What a shell has below the lowest energy that is counted, as in the 2s bands of N, O and F, is left out, so its count can be short.", "Energies are from the valence-band top, and states are counted down to −12 eV. A shell may have gaps between its marks, so its centre is a mean and needn't be a level. Weight in a distant band can pull a mark far out, and the centre too.", "The shares of the highest filled and the lowest empty state are means over any states that are degenerate with them. Those within 0.3 eV can differ, since a flatter band nearby can outweigh that state.", "The rest of the states lies in shells that aren't named, such as most elements' outer s, or in no orbital, as between the atoms. Most metals' empty p shells aren't projected on, so their neighbours' counts and shares take in part of that weight.", "The remaining notes are on the crystal's structure and ground state.", "The gap in r²SCAN is typically 20 to 30% too narrow, by our tests."], "values": {"filled_shells": {"Nb 4d": {"electrons_per_atom": 3.1, "centre_eV": -3.43, "lower_mark_eV": -6.1, "upper_mark_eV": -1.1}, "P 3p": {"electrons_per_atom": 1.1, "centre_eV": -5.03, "lower_mark_eV": -5.4, "upper_mark_eV": -3.5}, "N 2p": {"electrons_per_atom": 4.3, "centre_eV": -2.53, "lower_mark_eV": -5.6, "upper_mark_eV": -0.4}}, "shares_within_0.3_eV_of_the_valence_band_top_percent": {"N 2p": 93, "Nb 4d": 3, "the rest": 4}, "shares_within_0.3_eV_of_the_conduction_band_bottom_percent": {"Nb 4d": 65, "N 2p": 14, "P 3p": 1, "the rest": 20}, "shares_of_the_highest_filled_state_percent": {"N 2p": 95, "Nb 4d": 1, "the rest": 4}, "shares_of_the_lowest_empty_state_percent": {"Nb 4d": 65, "N 2p": 13, "the rest": 22}}, "structure": {"cell": {"a": 5.195, "c": 8.006}, "sites": [["Na", "2a", 0, 0, 0], ["Na", "2c", 0, 0.5, 0.25], ["Nb", "2b", 0, 0, 0.5], ["P", "2d", 0, 0.5, 0.75], ["N", "8g", 0.136, 0.2767, 0.6343]], "relaxed_in": "r²SCAN", "starting_structure": "a calculated one from the Alexandria database"}, "ground_state": {"method": "r²SCAN", "program": "our DFT code", "energy_above_hull_meV_per_atom": 37, "magnetic_order": "none"}, "run_times": {"this_property": ["Our DFT code, r²SCAN single point with density of states (8 atoms, 6×6×6 k-mesh, 14×14×14 k-mesh for the density of states): 27 s on 16 vCPUs (Intel Xeon)."]}}